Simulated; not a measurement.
{"formula": "Sc3Zr8", "space_group": "C2/m", "property": "plasma frequency and Fermi velocity", "method": {"name": "r²SCAN", "program": "The DFT code and BoltzTraP2 26.3.1", "known_error": "In our tests on 28 metals, its plasma frequencies missed the measured ones by 13% in the median and were mostly too high, most of all in the magnets Fe and FeSn, at 1.7 and 2.6 times the measured."}, "notes": ["BoltzTraP2 interpolated the bands from 4888 irreducible k-points. The sums over the Fermi surface are at 300 K, without spin–orbit coupling. The plasma frequency is Drude's, unscreened. All electrons are taken to have one mean free path λ, which isn't calculated. Correlations that make electrons heavier are left out."], "values": {"plasma_frequency_eV": 2.99, "rms_fermi_velocity_1e5_m_per_s": 2.3, "resistivity_times_mean_free_path_1e-16_ohm_m2": 13.9, "lowest_plasma_frequency_eV": 2.85, "highest_plasma_frequency_eV": 3.23, "resistivity_times_mean_free_path_along_best_axis_1e-16_ohm_m2": 12.5, "resistivity_times_mean_free_path_along_worst_axis_1e-16_ohm_m2": 15.0}, "structure": {"cell": {"a": 10.195, "b": 4.526, "c": 11.59, "beta": 105.13}, "sites": [["Sc", "2a", 0, 0, 0], ["Sc", "4i", 0.0913, 0, 0.6379], ["Zr", "4i", 0.1811, 0, 0.2728], ["Zr", "4i", 0.2719, 0, 0.9091], ["Zr", "4i", 0.3606, 0, 0.5451], ["Zr", "4i", 0.4553, 0, 0.1806]], "relaxed_in": "r²SCAN", "starting_structure": "a calculated one from the Alexandria database"}, "ground_state": {"method": "r²SCAN", "program": "dft", "energy_above_hull_meV_per_atom": 77, "magnetic_order": "none"}, "notes_on_the_results": {"notes": ["The plasma frequency is 3.23 eV at 13° from [101], 2.88 along b and 2.85 at 5° from [10−1], with a root mean square of 2.99. On their own k-mesh, these sums have 1.52 states per eV and atom at the Fermi level.", "The resistivity times λ is 12.5 × 10⁻¹⁶ Ω m² at 9° from [101], 14.4 along b and 15.0 along [10−1], with a harmonic mean of 13.9."]}, "run_times": {"this_property": ["r²SCAN single point with band energies, 13 runs (11 atoms, 180 k-points): from 13 s (bands at 86 k-points) to 43 s (bands at 1,222 k-points) on 16 vCPUs (AMD EPYC), summing to 6.9 min.", "BoltzTraP2, band interpolation and Boltzmann transport, 4 runs (11 atoms): from 5 s (13 bands, 86 irreducible k-points) to 16 s (14 bands, 1,803 irreducible k-points) on 4 vCPUs (AMD EPYC), summing to 33 s.", "BoltzTraP2, band interpolation and Boltzmann transport (11 atoms, 14 bands, 4,888 irreducible k-points): 52 s on 32 vCPUs (AMD EPYC).", "Together these used 2.3 vCPU-hours."]}}